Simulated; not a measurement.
{"formula": "YCoW2O8", "space_group": "P2", "property": "magnetic ground state among collinear orders", "method": {"name": "r²SCAN+U (U = 2.3 eV on Co and 3 eV on W)", "program": "dft", "known_error": "On oxides and halides with a U in our tests, it told rightly whether a magnet has a net moment or is an antiferromagnet in 158 of 184, missed measured ordered moments by 0.3 μB on average, and gave an order to 10 of 11 that really have none. Its competing phases and elements may have used any of our builds. Put on one zero, their energies agreed within 0.13 meV per atom in nine of ten, but about one magnetic run in fifty ended in another state."}, "notes": ["The moments are spins alone, and a site's is that within a sphere whose radius is about 0.4 of its atom's shortest bond. That holds only a third to three quarters of a 4d or 5d ion's spin.", "A label such as Co1 counts that element's sites, in the structure's order.", "The values with spin–orbit coupling rest on a further run, with no atom moved and the spins started along c. All the others leave it out.", "The gap in r²SCAN+U may be too narrow, but a U on Mo or W can also open a gap in a crystal that is really a metal.", "The magnetic orders were compared without spin–orbit coupling, which is strong on W, and can change which is lowest."], "caution": "Some of these results are doubtful; see the notes after them.", "values": {"magnetic_order": "antiferromagnetic", "kind_of_order_is_decided_in_this_method": false, "net_moment_μB_per_formula_unit": 0.0, "site_moments_μB": {"Co1": [2.54, -2.54], "Co2": [2.57, -2.57], "W2": [0.38, -0.38]}, "with_spin_orbit": {"sizes_of_spin_moments_μB": {"Co": 2.56, "W": {"from": 0.0, "to": 0.38}}}, "without_it_on_the_same_k_points": {"sizes_of_spin_moments_μB": {"Co": 2.56, "W": {"from": 0.0, "to": 0.38}}}, "list_of_orders": [{"order": "the ground state's order (spins opposed in all of the Co1–W2 pairs at 3.41 Å, none at 3.67 Å, all of the Co2–W2 pairs at 3.78 Å, all at 3.89 Å and all of the Co2–Co2 pairs at 5.06 Å)", "energy_meV_per_magnetic_atom": -42}, {"order": "spins opposed in all of the Co1–W2 pairs at 3.41 Å, all at 3.67 Å, all of the Co2–W2 pairs at 3.78 Å, all at 3.89 Å and none of the Co2–Co2 pairs at 5.06 Å", "energy_meV_per_magnetic_atom": -41}, {"order": "spins opposed in all of the Co1–W2 pairs at 3.41 Å, all at 3.67 Å, all of the Co2–W2 pairs at 3.78 Å, none at 3.89 Å and none of the Co2–Co2 pairs at 5.06 Å", "energy_meV_per_magnetic_atom": -36}, {"order": "parallel spins", "energy_meV_per_magnetic_atom": 0}]}, "structure": {"cell": {"a": 5.054, "b": 5.677, "c": 9.994, "beta": 95.08}, "sites": [["Y", "1a", 0, 0, 0], ["Y", "1d", 0.5, 0.4088, 0.5], ["Co", "1b", 0, 0.9807, 0.5], ["Co", "1c", 0.5, 0.3736, 0], ["W", "2e", -0.0035, 0.5311, 0.7603], ["W", "2e", 0.4993, 0.8922, 0.259], ["O", "2e", 0.1473, 0.315, 0.3557], ["O", "2e", 0.1499, 0.3408, 0.8891], ["O", "2e", 0.1904, 0.8223, 0.8424], ["O", "2e", 0.2263, 0.7789, 0.3702], ["O", "2e", 0.2819, 0.6307, 0.1352], ["O", "2e", 0.2881, 0.5972, 0.6556], ["O", "2e", 0.3328, 0.0869, 0.6073], ["O", "2e", 0.3758, 0.106, 0.1274]], "relaxed_in": "r²SCAN+U (U = 2.3 eV on Co and 3 eV on W)", "starting_structure": "a calculated one from the Materials Project"}, "ground_state": {"method": "r²SCAN+U", "program": "dft", "energy_above_hull_meV_per_atom": 38}, "notes_on_the_results": {"notes": ["By their coarse meshes of k-points, the list's energies can be several meV off.", "The crystal's relaxation moved far from the starting structure.", "The lowest calculated mixture of competing phases rests on the fitted energy of Co, with which that metal's compounds are usually off by 0.1 eV for each of its atoms, and seldom by over 0.3. Alloys and other metal-rich compounds of Co are left out in r²SCAN+U, and one of them might lower the mixture.", "The magnetic order is undecided, since the lowest states are too close to rank with confidence. One of them has a net moment of 2.0 μB per formula unit, and the values are for another. Spins are opposed in all of the Co1–W2 pairs at 3.37 Å and in none at 3.67 Å. The spins form alternating (1 0 −1) layers, 1.2 to 2.2 Å apart. The pairs that O bridges at over 140° are Co–O–W at 3.76 Å (143°), all opposed.", "This is the lowest state found from 27 collinear starts. The list's distances and energies, per magnetic atom, are from rougher runs with fewer k-points, on the structure relaxed from parallel spins. With the two compared states relaxed and with the full k-points, this state lies 44 meV per magnetic atom below parallel spins. The gap depends on the order: in r²SCAN+U and on the same k-points, another state, with a net moment of 2.0 μB per formula unit, has a gap that is 0.18 eV narrower. The list leaves out further states, from −36 up. The atoms that count as magnetic here are all of the Co and half of the W.", "The electrons with a U may settle in several states, and this is the lowest that a search found in this cell."]}}